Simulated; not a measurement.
{"formula": "Ba2ScSb2", "space_group": "Ibam", "property": "Mössbauer parameters", "of": {"nucleus": "121Sb"}, "method": {"name": "r²SCAN+rVV10", "program": "dft", "known_error": "In our tests its isomer shifts missed 16 measured ones by 0.5 mm/s on average, and its quadrupole couplings missed 83 measured ones of various elements, three of them Sb's, by 10% in the median."}, "notes": ["The parameters are for atoms at rest. Velocities are for the γ ray of 37.13 keV. The coupling is eQVzz, for the ground level's tabulated quadrupole moment Q of −543 mb (Stone, IAEA, INDC(NDS)-0833, 2021).", "The hyperfine field rests on the calculated magnetic order, leaves out its orbital and dipolar parts, and isn't given as a value. At Sb in Pd₂MnSb it was 15% too large (Phys. Rev. C 13, OSTI 7362589).", "The isomer shift is against InSb, from the density at the nucleus by a straight line that is fitted to the measured shifts of 16 sites. In our tests that line put InSb itself at +0.47 mm/s, and not at zero. How well it ranks similar crystals hasn't been tested.", "Spin–orbit coupling is left out, which can move the gradients at and beside Sb. In our tests it moved some heavy elements' by next to nothing, and Bi's in Bi₂Se₃ by over half.", "The gradients are those of the magnetic state, whose order, uneven filling of the orbitals or slight distortion can give a site a gradient or an asymmetry that the structure's symmetry forbids.", "The remaining notes are on the crystal's structure and ground state.", "r²SCAN+rVV10 can give a metal moments that are too large, or that the real one lacks, and can choose the wrong order."], "structure": {"cell": {"a": 7.591, "b": 14.367, "c": 6.995}, "sites": [["Ba", "8j", 0.1796, 0.355, 0], ["Sc", "4a", 0, 0, 0.25], ["Sb", "8j", 0.2176, 0.1116, 0]], "relaxed_in": "r²SCAN+rVV10", "starting_structure": "a calculated one from the Alexandria database"}, "values": {"sites": {"Sb": {"isomer_shift_mm_per_s": 1.33, "quadrupole_coupling_mm_per_s": -3.49, "Vzz_1e21_V_per_m2": 7.97, "asymmetry": 0.24, "Vzz_axis": "at 86° to its shortest bond (to Sc)", "contact_hyperfine_field_T": null}}}, "ground_state": {"method": "r²SCAN+rVV10", "program": "dft", "energy_above_hull_meV_per_atom": 40, "magnetic_order": "antiferromagnetic"}, "notes_on_the_results": {"notes": ["At Sb the calculation gives a contact hyperfine field of size 5.0 T.", "By Löwdin's projections, Sb's valence shell holds 1.55 s and 4.07 p electrons, of which the p orbital along the axis of Vzz holds 1.34 electrons, and the two across it 1.36 each on average. These counts move charge from anions to cations, so they compare only between sites with like neighbours, and to about 0.03 electron. In our tests an imbalance of under 0.2 electron followed the gradient poorly. In a few test crystals an s electron was worth about −19 mm/s of shift, and a p electron +1."]}, "run_times": {"this_property": ["r²SCAN+rVV10 single point with electric field gradients, 2 runs (20 atoms, spin-polarised): 62 s (144 k-points) and 82 s (252 k-points) on 16 vCPUs (AMD EPYC).", "r²SCAN+rVV10 single point (20 atoms, 128 k-points, spin-polarised): 83 s on 16 vCPUs (AMD EPYC).", "Together these used 61 vCPU-minutes."]}}